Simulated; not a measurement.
{"formula": "LiCa2Pt4Si3", "space_group": "P-4m2", "property": "optical response and colour of a metal", "method": {"name": "r²SCAN", "program": "dft", "known_error": "In our tests on 21 metals, its reflectance near 633 nm missed the measured one by 4 percentage points in the median, but by 19 to 28 in copper, TiN and AuAl₂, and in an earlier test by 38 in VN."}, "notes": ["The spectrum is that of independent particles, without local fields or spin–orbit coupling. The free electrons' damping isn't calculated, but taken as 0.1 eV. The transitions between bands are smeared by 0.1 eV, and their lifetimes, which would smooth peaks and dips, are left out.", "A reflectance is a flat surface's at normal incidence, and the colour is that of its mirror reflection in daylight. They and ε are means over polarisations. The film is free-standing and has that mean ε, and the sunlight is AM1.5G. The sphere is far smaller than the wavelength, and a value for a range is a mean over photon energy.", "The lowest plasmon is taken as the first energy at which ε₁ rises through zero with an ε₂ under 2, or under 5 if that zero is sharp. The strongest peak of energy loss can lie far higher. Over 8 eV ε₁ often grazes zero, so the plasmon can be many eV wide, and another zero could have counted. Its energy hasn't been tested against measurement."], "structure": {"cell": {"a": 4.157, "c": 10.022}, "sites": [["Li", "1a", 0, 0, 0], ["Ca", "2g", 0, 0.5, 0.2443], ["Pt", "1c", 0.5, 0.5, 0.5], ["Pt", "1d", 0, 0, 0.5], ["Pt", "2g", 0, 0.5, 0.8666], ["Si", "1b", 0.5, 0.5, 0], ["Si", "2g", 0, 0.5, 0.6311]], "relaxed_in": "r²SCAN", "starting_structure": "a calculated one from the Alexandria database"}, "values": {"unscreened_plasma_energy_of_free_electrons_eV": 4.39, "least_unscreened_plasma_energy_over_polarisations_eV": 3.38, "polarisation_of_plasmon_and_onset": "across c", "lowest_plasmon_eV": 15.6, "interband_onset_eV": null, "reflectance_percent": {"450 nm": 46, "550 nm": 51, "633 nm": 57, "650 nm": 57}, "permittivity_at_633_nm": {"ε1": -7.4, "ε2": 12}, "interband_ε2": {"0.5 eV": 61, "0.75 eV": 45, "1 eV": 33, "1.25 eV": 26, "1.5 eV": 25, "2 eV": 11, "3 eV": 8.2, "5 eV": 6.4}, "plasmonic_quality_−ε1/ε2_at_633_nm": 0.64, "colour_CIELAB": {"L*": 78, "a*": 0, "b*": 6, "C*": 6}, "sunlight_absorbed_by_an_opaque_piece_percent": 38, "daylight_through_a_10_nm_film_percent": 39, "width_of_hyperbolic_range_eV": 0.0, "absorption_of_a_small_sphere_in_water_um2_per_um3": {"400 to 700 nm": 26, "700 to 1350 nm": 6.3}, "mean_interband_ε2_from_800_to_2500_nm": 36}, "ground_state": {"method": "r²SCAN", "program": "dft", "energy_above_hull_meV_per_atom": 0, "magnetic_order": "none"}, "notes_on_the_results": {"notes": ["The free electrons' plasma energy is 4.39 eV (4.8 across c and 3.4 along c). The plasmon is given for light polarised across c, where the crystal conducts best. That polarisation's ε₁ first rises through zero at 2.14 eV, but with an ε₂ of 9.2 that is too damped to count as a plasmon. The lowest zero that is sharp, or has little loss, is the plasmon at 15.60 eV. By axis, the lowest plasmons are: none under 8 eV (a zero at 2.14 eV is too damped) across c and 3.24 eV along c.", "For light polarised across c, the ε₂ of the transitions between bands is already over 1 at 0.3 eV, the lowest energy that is looked at, so no onset is given. A clear window, in which it stays under 1 just above the plasmon, is looked for only where the plasmon lies under 5 eV.", "At 633 nm, by axis, ε is −2.0 + 9.9i across c and −18 + 15i along c. Depending on the polarisation, it reflects 47% across c and 76% along c, a contrast of 30 points by the unrounded values.", "Between 0.5 and 5 eV, a small sphere of it in water absorbs with its most prominent peak at 3.02 eV, where its cross-section for each volume is 44 μm² per μm³ and ε is −2.9 + 3.7i for the polarisation that absorbs most. By 5 eV that cross-section has risen further, to 60. The sphere's plasmon needs ε₁ near −3.5 and a small ε₂.", "From 5.54 eV to 7.56 eV, ε₁ is negative for one polarisation and positive for another, and that is the widest of several such stretches. But to count as hyperbolic it has to be larger in size than ε₂ in both, and no such range is 0.05 eV wide. Within that stretch it comes nearest at 6.92 eV, where ε is 0.72 + 4.7i across c and −0.83 + 4.2i along c."]}, "run_times": {"this_property": ["r²SCAN single point with independent-particle optics (10 atoms, 384 k-points, 192-point k-mesh for the optics, 140 bands, k·p interpolation between the k-points): 90 s on 4 vCPUs (Intel Xeon)."]}}